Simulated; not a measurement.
{"material": "amorphous Er₀.₈Ti₀.₂O₀.₉₇N₀.₄₂ on Ge", "family": "amorphous insulators on silicon, germanium and other cubic channels", "design": {"channel": "Ge", "host": "Er", "guest": "Ti", "share": 0.2, "nitrogen": 0.3}, "what": "one cell of amorphous Er₀.₈Ti₀.₂O₀.₉₇N₀.₄₂", "formula": "Er34Ti9N18O42", "method": "Quenched from the melt with the learned potential PET-MAD, which also gave the vibrations, and relaxed with its cell in r²SCAN (our DFT code). The gap with vibrations is from one snapshot, so its difference from the gap at rest is noisy. A gap is at Γ. It passes over one filled level for every 20 anions, and up to as many empty ones that are spread over fewer than ten atoms. The optical permittivity is from r²SCAN in VASP.", "check_against_measurements": {"summary": "This method failed its check, against internal photoemission from one group on 12 channels and photoemission from seven groups on silicon. Between channels, a change in the insulator's conduction edge over the channel's valence edge was 0.68 eV off (root mean square), where 0.5 was allowed and predicting no change gives 0.70. A change of insulator was 0.69 eV off for electrons, against 0.64, and 0.87 for holes, against 0.92. Without silica, both were about twice as far off as predicting no change. Against internal photoemission, the conduction edges of insulators other than silica lay 0.5 eV too low on silicon, on average, and 0.5 eV too high on germanium. Barriers for holes were 0.7 eV too high on average, and Al₂O₃'s and HfO₂'s on silicon 0.9 to 2.3 eV too high. Nine of the alloy channels weren't compared, SiGe among them. The channel's gap, which the barrier for electrons subtracts, is unchecked, as are the density, the permittivity and the bonds.", "properties": {}}, "known_limit": "Where our DFT code holds a lanthanide's 4f shell in the core, it uses pslibrary's PAW files with an added f projector. That projector was set by agreement with VASP, so a repeat in VASP isn't wholly independent.", "caveats": ["The learned potential treated Er as Y. DFT has Er with its 4f shell in the core, so the edges leave out any 4f levels.", "By our own rule, a cell is partly crystallised if its cations' strongest Bragg peak is over half a perfect crystal's. Glassy ones have 0.15 to 0.4 of it, and some lie between.", "The hybrid's gaps of these glasses can miss those of real films by about 2 eV either way. Silica's is 9.9 eV against a measured 8.9 (Afanas'ev and Stesmans, 2000)."], "quench_ps": 14.1, "partly_crystallised": false, "density_g_cm3": 7.922, "optical_permittivity_zz": 4.675, "gap_ev": {"r2scan": 3.138, "hse06": 3.855, "dielectric_dependent_pbe0": 4.317, "dielectric_dependent_pbe0_with_vibrations": 4.227}, "cations": {"Er": {"anions_around": 6.059, "median_bond_angstrom": 2.282}, "Ti": {"anions_around": 4.556, "median_bond_angstrom": 1.894}}, "largest_force_left_ev_angstrom": 0.272, "structure_from_learned_potential": {"lattice_angstrom": [[11.578, 0.0, 0.0], [0.0, 11.578, 0.0], [0.0, 0.0, 11.578]], "sites_fractional": [["Er", 0.8311, 0.0876, 0.1561], ["Er", 0.3544, 0.2617, 0.6989], ["N", 0.6691, 0.7145, 0.9736], ["Ti", 0.8399, 0.786, 0.9777], ["O", 0.8244, 0.6668, 0.1248], ["O", 0.0234, 0.3139, 0.3586], ["O", 0.9312, 0.0711, 0.5534], ["Er", 0.937, 0.6638, 0.27], ["O", 0.4424, 0.2404, 0.0957], ["N", 0.458, 0.1132, 0.6345], ["Er", 0.1687, 0.7881, 0.0197], ["O", 0.0167, 0.8393, 0.4475], ["Ti", 0.3018, 0.4057, 0.4939], ["O", 0.03, 0.789, 0.6894], ["Er", 0.6221, 0.299, 0.1179], ["Er", 0.9581, 0.4499, 0.4765], ["Er", 0.4111, 0.7574, 0.5324], ["Ti", 0.1558, 0.0844, 0.164], ["O", 0.4881, 0.9252, 0.182], ["N", 0.7004, 0.9988, 0.2756], ["Er", 0.5734, 0.2597, 0.4743], ["O", 0.7131, 0.1666, 0.0116], ["Er", 0.0157, 0.3287, 0.1701], ["O", 0.2565, 0.7274, 0.6565], ["N", 0.8175, 0.2975, 0.1954], ["Er", 0.0678, 0.1769, 0.4666], ["O", 0.498, 0.8525, 0.6716], ["O", 0.2524, 0.9737, 0.0952], ["N", 0.1912, 0.0204, 0.3288], ["N", 0.472, 0.6402, 0.8378], ["O", 0.756, 0.8551, 0.5712], ["Er", 0.3954, 0.9785, 0.7765], ["O", 0.9977, 0.7301, 0.964], ["Er", 0.6206, 0.7595, 0.7843], ["O", 0.3118, 0.7229, 0.1393], ["Er", 0.3393, 0.0628, 0.4879], ["Er", 0.213, 0.5938, 0.2631], ["Ti", 0.7198, 0.578, 0.0301], ["O", 0.9978, 0.3082, 0.6045], ["O", 0.0705, 0.5813, 0.3867], ["N", 0.2054, 0.4778, 0.6082], ["Er", 0.0329, 0.5353, 0.97], ["Er", 0.8899, 0.6455, 0.7527], ["N", 0.6031, 0.376, 0.3055], ["O", 0.715, 0.3415, 0.7471], ["O", 0.3531, 0.1395, 0.8852], ["Er", 0.514, 0.5456, 0.3157], ["Ti", 0.7631, 0.3795, 0.3243], ["O", 0.9565, 0.0281, 0.3013], ["O", 0.9922, 0.3425, 0.9816], ["O", 0.0324, 0.5132, 0.7772], ["Ti", 0.544, 0.0093, 0.3153], ["Er", 0.6888, 0.815, 0.1884], ["O", 0.2091, 0.6095, 0.9474], ["Er", 0.4733, 0.7258, 0.0118], ["Er", 0.8197, 0.9636, 0.4235], ["O", 0.0646, 0.9923, 0.7947], ["O", 0.7052, 0.6164, 0.6944], ["O", 0.4065, 0.3964, 0.8255], ["Er", 0.8084, 0.3302, 0.9118], ["O", 0.7801, 0.3321, 0.4773], ["N", 0.8089, 0.8273, 0.826], ["Er", 0.055, 0.1648, 0.8916], ["N", 0.4688, 0.149, 0.3486], ["O", 0.2455, 0.9647, 0.6352], ["O", 0.0892, 0.7992, 0.214], ["N", 0.3326, 0.4591, 0.335], ["O", 0.4459, 0.3827, 0.5671], ["Er", 0.8143, 0.213, 0.64], ["Er", 0.5815, 0.4736, 0.7996], ["Er", 0.6063, 0.9903, 0.5976], ["Ti", 0.1021, 0.3908, 0.7029], ["O", 0.7979, 0.7762, 0.3422], ["N", 0.5208, 0.9316, 0.9229], ["O", 0.2711, 0.7296, 0.3964], ["Ti", 0.065, 0.9149, 0.3241], ["N", 0.2562, 0.2498, 0.4906], ["N", 0.6414, 0.4365, 0.9887], ["O", 0.896, 0.1871, 0.8154], ["O", 0.5659, 0.6547, 0.1736], ["N", 0.8037, 0.9184, 0.0565], ["Er", 0.3249, 0.8645, 0.2671], ["Er", 0.8999, 0.9417, 0.6989], ["Er", 0.3503, 0.2732, 0.2673], ["Er", 0.7018, 0.007, 0.9077], ["N", 0.1794, 0.296, 0.8063], ["O", 0.0179, 0.1083, 0.0834], ["O", 0.7328, 0.0474, 0.7259], ["O", 0.8409, 0.5394, 0.9205], ["N", 0.4619, 0.9154, 0.4232], ["O", 0.8232, 0.5295, 0.3542], ["Er", 0.1105, 0.6894, 0.5382], ["Er", 0.314, 0.3043, 0.963], ["N", 0.2062, 0.2308, 0.1402], ["O", 0.6943, 0.1149, 0.4943], ["Er", 0.7415, 0.6752, 0.5039], ["Ti", 0.16, 0.8769, 0.7346], ["Er", 0.4264, 0.0482, 0.0435], ["Er", 0.2983, 0.5864, 0.785], ["O", 0.5538, 0.6476, 0.4655], ["O", 0.0609, 0.5185, 0.1601], ["O", 0.9192, 0.6133, 0.5684], ["O", 0.2534, 0.8583, 0.8614]]}, "structure_after_r2scan": {"lattice_angstrom": [[11.601, 0.051, 0.397], [0.051, 11.053, 0.101], [0.397, 0.101, 11.526]], "sites_fractional": [["Er", 0.8217, 0.077, 0.1457], ["Er", 0.3571, 0.2759, 0.6957], ["N", 0.6566, 0.6773, 0.9497], ["Ti", 0.8295, 0.7622, 0.9874], ["O", 0.7941, 0.6583, 0.1426], ["O", 0.0456, 0.3071, 0.3537], ["O", 0.9224, 0.0798, 0.5459], ["Er", 0.9501, 0.6713, 0.2346], ["O", 0.4138, 0.2552, 0.0973], ["N", 0.4646, 0.1301, 0.6205], ["Er", 0.1654, 0.8038, 0.0217], ["O", 0.0381, 0.8643, 0.4822], ["Ti", 0.293, 0.4068, 0.4828], ["O", 0.0315, 0.7767, 0.7067], ["Er", 0.5901, 0.2876, 0.1511], ["Er", 0.9682, 0.4534, 0.4623], ["Er", 0.4233, 0.7639, 0.5228], ["Ti", 0.1569, 0.0599, 0.1467], ["O", 0.4996, 0.9158, 0.1655], ["N", 0.6975, 0.9999, 0.2873], ["Er", 0.5608, 0.2648, 0.4642], ["O", 0.6392, 0.123, 0.0597], ["Er", 0.0111, 0.3331, 0.1719], ["O", 0.26, 0.7331, 0.6436], ["N", 0.8144, 0.2865, 0.1885], ["Er", 0.0746, 0.1727, 0.4769], ["O", 0.5017, 0.8627, 0.6553], ["O", 0.2879, 0.9761, 0.094], ["N", 0.1975, 0.0324, 0.3271], ["N", 0.4646, 0.6595, 0.8383], ["O", 0.7544, 0.8621, 0.5727], ["Er", 0.3918, 0.9802, 0.7741], ["O", 0.9902, 0.7268, 0.0302], ["Er", 0.6167, 0.7701, 0.7755], ["O", 0.3121, 0.7211, 0.12], ["Er", 0.3472, 0.0664, 0.4899], ["Er", 0.2172, 0.5924, 0.252], ["Ti", 0.6826, 0.5709, 0.0615], ["O", 0.9918, 0.3083, 0.606], ["O", 0.0753, 0.6033, 0.3798], ["N", 0.1888, 0.4853, 0.594], ["Er", 0.034, 0.5373, 0.9653], ["Er", 0.8675, 0.6227, 0.7574], ["N", 0.6133, 0.3987, 0.3135], ["O", 0.7456, 0.3519, 0.7731], ["O", 0.3713, 0.148, 0.8765], ["Er", 0.4931, 0.5559, 0.3245], ["Ti", 0.7698, 0.3842, 0.3189], ["O", 0.9614, 0.0225, 0.2804], ["O", 0.9943, 0.3393, 0.9838], ["O", 0.023, 0.5113, 0.7776], ["Ti", 0.5393, 0.0151, 0.2961], ["Er", 0.6852, 0.8043, 0.2205], ["O", 0.1979, 0.6253, 0.9302], ["Er", 0.4779, 0.7478, 0.0094], ["Er", 0.8195, 0.9777, 0.421], ["O", 0.0497, 0.0095, 0.7676], ["O", 0.6959, 0.6119, 0.6905], ["O", 0.4058, 0.411, 0.8204], ["Er", 0.8083, 0.3375, 0.9453], ["O", 0.7933, 0.3496, 0.4755], ["N", 0.8124, 0.8181, 0.8315], ["Er", 0.0472, 0.1474, 0.9083], ["N", 0.4715, 0.1689, 0.3258], ["O", 0.2544, 0.977, 0.6334], ["O", 0.1176, 0.8043, 0.2308], ["N", 0.321, 0.4385, 0.3177], ["O", 0.4367, 0.4006, 0.5479], ["Er", 0.8121, 0.2321, 0.6289], ["Er", 0.5859, 0.4882, 0.8293], ["Er", 0.6207, 0.0137, 0.6234], ["Ti", 0.0971, 0.3884, 0.7002], ["O", 0.8234, 0.7838, 0.3466], ["N", 0.534, 0.9328, 0.8963], ["O", 0.3302, 0.6951, 0.3691], ["Ti", 0.0741, 0.9208, 0.3396], ["N", 0.2542, 0.2462, 0.4964], ["N", 0.6325, 0.42, 0.0086], ["O", 0.8629, 0.1387, 0.9508], ["O", 0.5593, 0.65, 0.1698], ["N", 0.7804, 0.8951, 0.0676], ["Er", 0.3323, 0.8598, 0.256], ["Er", 0.9029, 0.9285, 0.6829], ["Er", 0.3068, 0.2494, 0.2634], ["Er", 0.7213, 0.0053, 0.9134], ["N", 0.1776, 0.2904, 0.8], ["O", 0.0648, 0.0018, 0.0396], ["O", 0.7558, 0.0641, 0.7323], ["O", 0.8462, 0.5423, 0.9412], ["N", 0.4498, 0.9183, 0.4019], ["O", 0.8574, 0.5237, 0.3295], ["Er", 0.1052, 0.6785, 0.5524], ["Er", 0.3029, 0.3036, 0.9582], ["N", 0.1721, 0.2193, 0.1114], ["O", 0.6974, 0.1343, 0.5018], ["Er", 0.7509, 0.6769, 0.5025], ["Ti", 0.1565, 0.8837, 0.7275], ["Er", 0.4602, 0.0607, 0.0288], ["Er", 0.3061, 0.5952, 0.7817], ["O", 0.5747, 0.6648, 0.4465], ["O", 0.0694, 0.5178, 0.1543], ["O", 0.9168, 0.6087, 0.5703], ["O", 0.2397, 0.8789, 0.855]]}, "run_times": ["r²SCAN and HSE06 on the channel's crystal in our DFT code (8 atoms): 44 s on 16 vCPUs (Intel Xeon).", "melt, quench and vibrations of the glass with PET-MAD, 6 runs (103 atoms): 1,986 to 2,089 s each on 4 vCPUs (AMD EPYC).", "r²SCAN relaxation of the glass in our DFT code, 6 runs (103 atoms): 227 to 1,022 s each on 16 vCPUs (AMD EPYC, Intel Xeon).", "levels of the glass in our DFT code, once with HSE06 and twice with dielectric-dependent PBE0, 6 runs (103 atoms): 323 to 1,323 s each on 16 vCPUs (AMD EPYC, Intel Xeon).", "melt and quench of the insulator on the channel with PET-MAD, 10 runs (231 atoms): 591 to 1,296 s each on 16 vCPUs (AMD EPYC, Intel Xeon).", "r²SCAN relaxation of the stack in our DFT code, 10 runs (231 atoms): 467 to 836 s each on 16 vCPUs (AMD EPYC, Intel Xeon)."]}